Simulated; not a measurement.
{"step": "CH2N* → CH2* + N*", "face": "Mo₅Si₃(110)", "about": "Part of a network of reactions for the thermal atomic layer deposition of Mo5Si3 on itself. The slab was cut from the crystal at rev-vdW-DF2's lattice (a = 9.661, c = 4.905 Å), and is 6.8 Å thick, with its lowest 39% of atoms held and Si outermost. In rev-vdW-DF2 it had the lowest surface energy of 18 endings of 3 low-index faces that aren't polar, each in its smallest cell, at chemical potentials midway between those of the film's equilibria with its two neighbouring solids. In rev-vdW-DF2's tests of this slab with Cl, CO and an adatom, a finer k-mesh than the energies' moved an energy of adsorption by up to 0.01 eV (0.7%), a wider cell (where the site was the same) by 0.010 eV (0.5%), and more held layers by 0.11 eV (5.8%), where the percentages are of those energies' mean size.", "method": "Plane-wave PAW DFT in our DFT code. rev-vdW-DF2 made the structures and vibrations, from starts that learned potentials proposed, and r²SCAN+rVV10, optB88-vdW and RPBE are single points on those structures. optB88-vdW is close kin to rev-vdW-DF2, so their agreement shows little, and RPBE has no dispersion, so it binds large fragments too weakly. A star marks what is adsorbed. Each fragment is alone in its cell on a clean face, where a film that grows is crowded and rough. Energies are electronic, with no zero-point energy unless they say so. The slab is Mo30Si24, with its lowest 21 atoms held, in a cell of 1.01 nm² by 22.5 Å, with a dipole correction. Its k-mesh is 2×2 shifted for structures and 3×3 for energies, which are extrapolated from a Gaussian smearing of 0.2 eV. Each energy had a search for lower electronic states. rev-vdW-DF2's also tested for a magnet, and the other methods have spin only where it found one. Wavenumbers are with the slab held still, so by the reduced mass the stretch of a bond to one of its atoms is too low, by up to about half where that atom is much the lighter. Reactants and products are each at their lowest found, and apart, from runs that aren't among those timed here. Atoms count as bonded within 1.22 times the sum of their covalent radii plus 0.1 Å, and hollows of different stacking aren't told apart.", "search": "The learned potential PET-MAD began 18 scans and 40 guesses with the bonds half made, and refined the lowest, which it also tried at 24 other places. Another learned potential climbed from 32 copies of the lowest tops. DFT tried 3 of the lowest paths, and a lower one may exist. Moves between sites and conformers are taken to be faster than the step. One calculator jumped between all these structures, which is the likely cause of any warning on its trajectory's energy.", "known_errors": ["Against 15 barriers of small molecules on Ru, Rh, Ir and NiAl, derived from measurements (three are those of functionals that match molecular beams, one of them RPBE), the mean absolute error was 0.41 eV (46% of the mean size) in rev-vdW-DF2, 0.50 (55%) in r²SCAN+rVV10, 0.35 (39%) in optB88-vdW and 0.16 (18%) in RPBE. On average rev-vdW-DF2 put the 7 from the gas 0.56 eV (77%) too low, the 5 splittings on the surface 0.29 eV (31%) too low and the 3 recombinations 0.28 eV (22%) too high. In rev-vdW-DF2, 29 differences between them of over 0.2 eV (0.87 on average) were 58% off, and 86% had the right sign. So rev-vdW-DF2 missed our pass mark (0.2 eV and 25%, with differences under 50% off and 85% right in sign). RPBE met it. Trends between faces are barely tested. No measured case had a halogen, a precursor or a large ligand, or was on Mo or a silicide.", "A random 162 steps were searched again on PET-MAD alone, about three times as hard and from another seed. In rev-vdW-DF2 its top was over 0.1 eV lower (about 14% of a typical barrier) in 24, and that much higher in 11. Only 10 of the lower ones were converged saddles that lead to the products, and those were at most 0.5 eV lower.", "As a test of the program alone, VASP made r²SCAN+rVV10 single points on the same structures for 1099 steps of smaller fragments without spin. Its barriers differed from our DFT code's by a mean 0.004 eV (0.6% of their mean size), and by at most 0.03."], "outcome": "The top is a saddle that was converged on DFT's forces, with a negative curvature along its mode. DFT relaxations from its two sides gave the structures before and after it. Those could stop at 0.05 eV/Å, so either may be a shelf and no true minimum.", "top_above_the_reactants_eV": {"rev-vdW-DF2": 1.43, "r²SCAN+rVV10": 1.49, "optB88-vdW": 1.44, "RPBE": 1.41, "range": "0.08 eV, 6% of their mean size (0.06 eV without RPBE)"}, "reaction_energy_eV": {"rev-vdW-DF2": -0.12, "r²SCAN+rVV10": -0.26, "optB88-vdW": -0.16, "RPBE": -0.3, "range": "0.18 eV, 86% of their mean size (0.14 eV without RPBE)", "signs": "agree"}, "rates": {"about": "By transition-state theory, at kT/h over the highest in free energy of the top and the two sides, with no tunnelling, diffusion or count of equivalent paths. Where two fragments meet, a constant is per site, and is to be multiplied by both coverages. The adsorbate's atoms vibrate harmonically on a rigid slab, with imaginary modes and those under 50 cm⁻¹ raised to that, which understates the entropy of what is loosely bound.", "°C": [200, 300, 400], "forward": {"rev-vdW-DF2_zero_point_change_to_the_top_eV": -0.08, "rev-vdW-DF2_prefactor_over_the_top_at_300_°C_per_s": "7.8e+12", "log10_rate_constant_per_s": {"rev-vdW-DF2": [-1.6, 1.0, 2.8], "r²SCAN+rVV10": [-2.1, 0.5, 2.4], "optB88-vdW": [-1.7, 0.9, 2.8], "RPBE": [-1.3, 1.2, 3.0], "range": [0.8, 0.7, 0.6], "range_without_RPBE": [0.5, 0.5, 0.4]}}, "backward": {"rev-vdW-DF2_zero_point_change_to_the_top_eV": -0.02, "rev-vdW-DF2_prefactor_over_the_top_at_300_°C_per_s": "6.7e+12", "log10_rate_constant_per_s": {"rev-vdW-DF2": [-3.5, -0.6, 1.4], "r²SCAN+rVV10": [-5.6, -2.3, 0.0], "optB88-vdW": [-4.1, -1.1, 1.0], "RPBE": [-5.2, -2.0, 0.2], "range": [2.1, 1.7, 1.4], "range_without_RPBE": [2.1, 1.7, 1.4]}}}, "in_rev-vdW-DF2": {"apart": {"CH2N*": "C to 1 Mo; N to 2 Mo and 1 Si", "CH2*": "C to 2 Si", "N*": "N to 2 Mo and 1 Si"}, "along_the_path": {"before": {"eV_against_the_top_on_the_structures_mesh": -1.4, "parting_C1–N4_Å": 1.38, "bonded": "C to 1 Mo; N to 2 Mo and 1 Si"}, "top": {"eV_against_the_top_on_the_structures_mesh": 0.0, "parting_C1–N4_Å": 1.93, "bonded": "C to 1 Mo and 1 Si; N to 2 Mo and 1 Si"}, "after": {"eV_against_the_top_on_the_structures_mesh": -0.77, "parting_C1–N4_Å": 2.68, "bonded": "C to 1 Mo and 1 Si; N to 2 Mo and 1 Si"}}, "at_the_top": {"bonds_to_the_slab_Å": {"C1–Si(s)": [1.96], "C1–Mo(s)": [2.34], "N4–Si(s)": [1.82], "N4–Mo(s)": [2.05, 2.08]}, "own_bonds_Å": {"C1–H2": 1.09, "C1–H3": 1.1}, "bader_charge_e": -1.88, "bader_charges_e": {"C1": -0.64, "H2": 0.07, "H3": 0.08, "N4": -1.39}, "work_function_eV": {"clean": 4.92, "with_it": 4.66}, "d_band_centre_of_the_bonded_atoms_when_clean_eV": -0.32, "largest_move_of_a_slab_atom_Å": 0.13, "wavenumbers_cm-1": "552i 253 317 444 496 514 672 889 963 1311 2971 3084", "structure_Å": "C1 0.00 0.00 1.11; H2 -0.66 0.43 1.87; H3 0.59 -0.85 1.48; N4 -1.14 -1.24 0.17; Mo(s) -0.97 0.46 -0.97; Si(s) 1.27 1.12 0.13; Si(s) -0.07 -2.29 -0.87; Mo(s) -2.89 -1.55 -0.91"}}, "run_times": ["a search for a fragment's poses with the learned potential PET-MAD (58 atoms): 194 s on 16 vCPUs (Intel Xeon).", "a search for a step's saddles with the learned potential PET-MAD (58 atoms): 575 s on 16 vCPUs (AMD EPYC).", "rev-vdW-DF2 search for a saddle and its ends in our DFT code, with the learned potential PET-MAD choosing the steps, 2 runs (58 atoms): 236 to 433 s each on 16 vCPUs (AMD EPYC).", "rev-vdW-DF2 relaxation of a slab in our DFT code (54 atoms): 20 s on 16 vCPUs (AMD EPYC).", "rev-vdW-DF2 single point on a slab in our DFT code, with a search for lower electronic states, 3 runs (54 to 58 atoms): 14 to 201 s each on 16 vCPUs (AMD EPYC, Intel Xeon).", "r²SCAN+rVV10 single point on a slab in our DFT code, with a search for lower electronic states, 2 runs (54 to 58 atoms): 88 to 105 s each on 16 vCPUs (AMD EPYC, Intel Xeon).", "optB88-vdW single point on a slab in our DFT code, with a search for lower electronic states, 2 runs (54 to 58 atoms): 19 to 39 s each on 16 vCPUs (AMD EPYC).", "RPBE single point on a slab in our DFT code, with a search for lower electronic states, 2 runs (54 to 58 atoms): 16 to 65 s each on 16 vCPUs (AMD EPYC).", "searches for saddles and their ends with a learned potential, and not DFT (58 atoms): 14 s on one shared H100.", "rev-vdW-DF2 force constants of an adsorbate by finite differences in our DFT code (58 atoms): 288 s on 16 vCPUs (AMD EPYC)."]}